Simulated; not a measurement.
{"formula": "Zn2SnGeN4", "space_group": "I-4", "property": "Seebeck coefficient against doping and temperature", "of": {"carriers": "electrons"}, "method": {"name": "Boltzmann equation at a constant relaxation time, on HSE06's bands with spin–orbit coupling, as our own script fitted them to its levels and r²SCAN's", "program": "The DFT code and BoltzTraP2 26.3.1", "known_error": "In our only tests with gaps over 1 eV in r²SCAN, on three oxides and TiCoSb, whose gaps reach 2.2 eV, it fell short of all 14 measured coefficients, typically by a third."}, "notes": ["BoltzTraP2 interpolated the bands from 382 k-points that symmetry leaves distinct, and misses further points near the edges by about 1 meV.", "Each mass is that of one parabolic band with as many electrons and the same conductivity or Seebeck coefficient.", "The values without an axis are for grains of all orientations side by side.", "While one sign of carrier conducts, the coefficient depends on how the relaxation time changes with energy, and not on its length. The second set of values has scattering in proportion to the density of states, which in doped crystals missed measurements by more, nearly always falling short, and sometimes had the wrong sign.", "The highest power factor is sought among the dopings of 10¹⁷ to 10²¹ per cm³ that give the coefficient the carriers' own sign, and leave the Fermi level within 0.5 eV of the gap.", "Doping only moves the Fermi level in the static crystal's bands, which is crude at 10²¹ per cm³. Phonon drag and polarons are left out, and whether the crystal can be so doped or so heated isn't calculated.", "The remaining notes are on the crystal's structure and ground state.", "The gap in r²SCAN is typically 20 to 30% too narrow, by our tests."], "caution": "Some of these results are doubtful; see the notes after them.", "structure": {"cell": {"a": 4.647, "c": 9.166}, "sites": [["Zn", "2a", 0, 0, 0], ["Zn", "2c", 0, 0.5, 0.25], ["Sn", "2b", 0, 0, 0.5], ["Ge", "2d", 0, 0.5, 0.75], ["N", "8g", 0.2306, 0.2647, 0.8673]], "relaxed_in": "r²SCAN", "starting_structure": "a calculated one from the Open Quantum Materials Database"}, "values": {"net_doping_per_cm3": [1e+18, 1e+19, 1e+20, 1e+21], "seebeck_coefficient_microvolt_per_K": {"300 K": [-265, -101, -27, null], "600 K": [-356, -172, -53, null], "900 K": [-411, -221, -79, null]}, "seebeck_coefficient_with_scattering_by_density_of_states_microvolt_per_K": {"300 K": [-216, -66, -10, null], "600 K": [-302, -124, -22, null], "900 K": [-354, -166, -36, null]}, "seebeck_coefficient_by_axis_microvolt_per_K": {"a": {"300 K": [-265, -101, -27, null], "600 K": [-356, -172, -53, null], "900 K": [-411, -221, -78, null]}, "c": {"300 K": [-265, -101, -27, null], "600 K": [-356, -172, -53, null], "900 K": [-411, -221, -79, null]}}, "conductivity_over_relaxation_time_1e18_per_ohm_m_s": {"300 K": [0.16, 1.5, 12, null], "600 K": [0.15, 1.5, 12, null], "900 K": [0.14, 1.4, 12, null]}, "conductivity_over_relaxation_time_by_axis_1e18_per_ohm_m_s": {"a": {"300 K": [0.16, 1.5, 12, null], "600 K": [0.15, 1.5, 12, null], "900 K": [0.14, 1.4, 12, null]}, "c": {"300 K": [0.16, 1.6, 12, null], "600 K": [0.15, 1.5, 12, null], "900 K": [0.14, 1.4, 12, null]}}, "fermi_level_above_the_conduction_band_bottom_eV": {"300 K": [-0.01, 0.09, 0.4, null], "600 K": [-0.08, 0.07, 0.39, null], "900 K": [-0.18, 0.03, 0.38, null]}, "conductivity_mass_in_electron_masses": {"300 K": [0.17, 0.18, 0.23, null], "600 K": [0.18, 0.19, 0.24, null], "900 K": [0.2, 0.2, 0.24, null]}, "seebeck_mass_in_electron_masses": {"300 K": [0.17, 0.17, 0.19, null], "600 K": [0.17, 0.17, 0.19, null], "900 K": [0.18, 0.18, 0.2, null]}, "highest_power_factor_over_relaxation_time_1e10_W_per_m_K2_s": {"300 K": 1.6, "600 K": 4.5, "900 K": 8.1}, "doping_at_that_power_factor_per_cm3": {"300 K": 6e+18, "600 K": 2e+19, "900 K": 3e+19}, "seebeck_coefficient_at_that_power_factor_microvolt_per_K": {"300 K": -136, "600 K": -136, "900 K": -134}, "gap_of_these_bands_eV": 2.03}, "ground_state": {"method": "r²SCAN", "program": "dft", "energy_above_hull_meV_per_atom": 15, "magnetic_order": "none"}, "notes_on_the_results": {"notes": ["The bands are r²SCAN's, corrected by a fit to HSE06's own levels at 52 k-points. Near the edges the fit misses a point that is left out of it by about 5 meV, on average.", "The bands have a gap of 2.03 eV, against a gap of 1.16 eV in r²SCAN with spin–orbit coupling.", "Within 0.3 eV of their bottom, the conduction bands have minima at Γ (one valley).", "A null Seebeck coefficient at one doping is where the Fermi level would lie over 0.5 eV beyond the gap, which wasn't calculated."]}, "run_times": {"this_property": ["r²SCAN+SOC single point with band energies, 4 runs (8 atoms, 5×5×5 k-mesh): from 7 s (bands at 24 k-points) to 45 s (bands at 163 k-points) on 16 vCPUs (AMD EPYC), summing to 82 s.", "r²SCAN+SOC single point with band energies, 2 runs (8 atoms, 5×5×5 k-mesh, bands at 14 k-points): 15 s each on 4 vCPUs (AMD EPYC).", "Gaussian-process model of a hybrid's correction to the bands, 3 runs: 2 to 3 s each on 4 vCPUs (AMD EPYC), summing to 7 s.", "HSE06+SOC single point with band energies, 2 runs (8 atoms, 4×4×4 k-mesh, light settings): 58 s (bands at 17 k-points) and 61 s (bands at 21 k-points) on 16 vCPUs (AMD EPYC).", "BoltzTraP2, band interpolation and Boltzmann transport (8 atoms, 10 bands, 382 irreducible k-points): 29 s on 4 vCPUs (AMD EPYC).", "BoltzTraP2, band interpolation and search for valleys (8 atoms, 10 bands, 382 irreducible k-points): 29 s on 4 vCPUs (AMD EPYC).", "Together these used 60 vCPU-minutes."]}}